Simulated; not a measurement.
{"formula": "Cs3Ge2BO7", "space_group": "C2/c", "property": "electric field gradients and quadrupole couplings", "method": {"name": "r²SCAN", "program": "dft", "known_error": "In our tests on 74 crystals, 83 quadrupole couplings of various elements lay typically 10% from the measured ones, and within 25% four times in five, though small ones can be far off."}, "notes": ["The gradients are for atoms at rest. Vzz is the tensor's principal value of largest size. A coupling is the size of eQVzz/h, for the isotope's tabulated quadrupole moment Q (Stone, IAEA, INDC(NDS)-0833, 2021). A site's number counts its element's sites in the structure's order.", "The remaining notes are on the crystal's structure and ground state.", "The gap in r²SCAN is typically 20 to 30% too narrow, by our tests."], "caution": "Some of these results are doubtful; see the notes after them.", "structure": {"cell": {"a": 9.716, "b": 16.52, "c": 7.386, "beta": 126.8}, "sites": [["Cs", "4e", 0, 0.0164, 0.25], ["Cs", "8f", 0.2111, 0.1926, 0.723], ["Ge", "8f", 0.1472, 0.408, 0.7224], ["B", "4e", 0, 0.4397, 0.25], ["O", "4e", 0, 0.6458, 0.25], ["O", "8f", 0.0832, 0.3847, 0.4482], ["O", "8f", 0.136, 0.4882, 0.2674], ["O", "8f", 0.1501, 0.1285, 0.08]], "relaxed_in": "r²SCAN", "starting_structure": "a guess, made by putting other elements into another crystal's structure, and relaxing or resizing it with learned potentials"}, "values": {"sites": {"Cs1": {"Vzz_1e21_V_per_m2": 5.63, "asymmetry": 0.03, "isotope": "133Cs", "quadrupole_coupling_size_MHz": 0.467, "highest_NQR_line_MHz": 0.1}, "Cs2": {"Vzz_1e21_V_per_m2": -5.41, "asymmetry": 0.76, "isotope": "133Cs", "quadrupole_coupling_size_MHz": 0.449, "highest_NQR_line_MHz": 0.09}, "Ge": {"Vzz_1e21_V_per_m2": -8.56, "asymmetry": 0.67, "isotope": "73Ge", "quadrupole_coupling_size_MHz": 40.6, "highest_NQR_line_MHz": 6.51}, "B": {"Vzz_1e21_V_per_m2": -0.124, "asymmetry": 0.75, "Vzz_axis": "at 41° to its shortest bond (to O)", "isotope": "11B", "quadrupole_coupling_size_MHz": 0.122, "highest_NQR_line_MHz": 0.066}, "O1": {"Vzz_1e21_V_per_m2": 9.29, "asymmetry": 0.86, "isotope": "17O", "quadrupole_coupling_size_MHz": 5.75, "highest_NQR_line_MHz": 1.56}, "O2": {"Vzz_1e21_V_per_m2": 10.7, "asymmetry": 0.58, "isotope": "17O", "quadrupole_coupling_size_MHz": 6.62, "highest_NQR_line_MHz": 1.88}, "O3": {"Vzz_1e21_V_per_m2": 10.9, "asymmetry": 0.55, "isotope": "17O", "quadrupole_coupling_size_MHz": 6.77, "highest_NQR_line_MHz": 1.93}, "O4": {"Vzz_1e21_V_per_m2": 9.93, "asymmetry": 0.06, "isotope": "17O", "quadrupole_coupling_size_MHz": 6.15, "highest_NQR_line_MHz": 1.84}}}, "ground_state": {"method": "r²SCAN", "program": "dft", "energy_above_hull_meV_per_atom": 0, "magnetic_order": "none"}, "notes_on_the_results": {"notes": ["By Löwdin's projections, B's p orbital along the axis of Vzz holds 0.59 electrons, and the two across it 0.59 each on average. These counts move charge from anions to cations, so they compare only between sites with like neighbours, and to about 0.03 electron. In our tests an imbalance of under 0.2 electron followed the gradient poorly.", "Where the asymmetry is near 1, Vzz's sign and axis say little."]}, "run_times": {"this_property": ["r²SCAN single point with electric field gradients (26 atoms, 90 k-points): 18 s on 16 vCPUs (Intel Xeon).", "r²SCAN single point (26 atoms, 90 k-points): 16 s on 16 vCPUs (AMD EPYC).", "Together these used 9.1 vCPU-minutes."]}}